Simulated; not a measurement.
{"material": "amorphous SiO₂/largely crystalline HfO₂ with an oxide layer of 50% Cs and 50% Gd", "family": "dipole layers between amorphous silica and largely crystalline hafnia", "design": {"dopant": "Gd", "codopant": "Cs", "share": 50}, "added_cations_1e14_per_cm2": {"Cs": 3.63, "Gd": 3.63}, "method": "Learned potentials made this structure. NEP89 quenched the two films, and PET-MAD relaxed them, and then, with every mass set to 25 u, melted the middle of the stack at 5000 K, held it at 3200 K for 4.5 ps, cooled it to 1400 K in 9 ps and then to 100 K, and relaxed it. r²SCAN in VASP at 420 eV (PAW, Γ point, dipole correction) then relaxed it for up to 12 steps, towards 0.12 eV/Å. Atoms tagged 0 stayed where the potentials put them, and those tagged 2 moved as one body. A threshold shift is the vacuum step of a blank, which is the same stack with a layer of HfO₂, less this stack's. The learned potential is poor for open 4f shells, so it melted Y in place of Gd, and only the DFT relaxation tells the two apart. There Gd is trivalent, with its 4f electrons held in the core, so their levels are left out of the gap. Our DFT code has no PAW file of Eu, Gd or Yb with 4f in the core, so VASP calculated these cells. The undoped ones are our DFT code's.", "check_against_measurements": "This method missed its check: for six elements, differences between mean shifts were 0.32 V off, where 0.25 was allowed and predicting no change gives 0.44. That supports a large change's direction, and not its size. The other quantities are unchecked. No measured shift was compared for Cs. Measured with Gd alone, in other stacks: about −0.35 V from a cap of unknown dose, though +0.11 V without the gate's silicon overlayer (Caraveo-Frescas et al., Applied Physics Letters, 2012).", "limits": "There is no silicon channel, gate metal or fixed charge, and the layer was put at the interface by hand. The potentials have no explicit long-range electrostatics. PET-MAD's energies favour large dipoles more than r²SCAN's do, so it probably exaggerates differences between layers. The slab's free faces can set its gap. The melt's height is fixed by an assumed volume for each oxide, which the added thickness mostly repeats.", "note": "This is one small glass. Its step scatters from glass to glass by 0.6 to 1.2 V, depending on the layer, so only the mean of many is a prediction. A state's shares are of its weight inside VASP's PAW spheres, and another division would give other shares.", "zero_of_the_shifts": "The blank only adds HfO₂ to HfO₂, which should shift nothing, yet its vacuum step lies 0.26 ± 0.05 V from that of the stack with no layer, for an unknown cause. So the zero of these shifts is unsure by about that much, and those from the blank were mostly more negative than the measured ones.", "threshold_shift_of_all_cells_V": {"mean": -1.103, "standard_error": 0.09, "cells": 126, "mean_from_the_stack_with_no_layer": -0.842}, "r2SCAN": {"vacuum_step_hafnia_less_silica_eV": 0.975, "slab_gap_eV": 2.438, "highest_filled_state_shares": {"O": 0.9, "Si": 0.0, "Hf": 0.08, "Gd": 0.02, "Cs": 0.0}, "lowest_empty_state_shares": {"O": 0.56, "Si": 0.43, "Hf": 0.0, "Gd": 0.0, "Cs": 0.01}, "threshold_shift_V": -1.95, "largest_force_left_eV_per_angstrom": 0.123, "dopants": {"Cs": {"effective_coordination_number": 5.19, "oxygen_bond_angstrom": 3.111, "share_of_its_oxygens_on_Si": 0.37, "share_of_its_oxygens_on_Hf": 0.58}, "Gd": {"effective_coordination_number": 5.75, "oxygen_bond_angstrom": 2.328, "share_of_its_oxygens_on_Si": 0.1, "share_of_its_oxygens_on_Hf": 0.85}}, "Si_O_Si_bridges": 47, "oxygens_on_one_Si": 2, "O_O_bonds": 0}, "structure_from_the_learned_potentials": {"cell_angstrom": [10.5, 10.5, 30.0], "elements": "O O O O O O Si O Si Si Si O O O O O Si Si Si O O O O O O Si Si Si O O O Si O O O O Si O O O O Si O O O O Si Si O O Si Si O O Si O O O O O Si Si Si Si O O O Si O O O Si O O Hf O O Hf O Hf O O O Hf O Hf O O O O Hf O Hf Hf Hf Hf O O O O O O Hf O O O Hf O Hf O O O O Hf O O Hf Hf O O O Hf O O Hf O Hf O O O Hf Hf O O O Hf Hf O O O O Hf O O Gd Gd O Gd O Cs O Cs O Cs O O O O Cs Gd", "tags": "1011100110110100010100100110001000010111100100001000111100111110010101012111221222212211122121112112112221111211222212122112211221112212211122211111111111111111", "positions_angstrom": [[7.859, 2.673, 9.789], [5.072, 6.774, 6.493], [6.717, 5.714, 9.82], [8.027, 4.438, 11.709], [0.698, 8.432, 12.382], [7.881, 7.636, 6.156], [1.552, 8.604, 6.499], [5.823, 8.501, 10.56], [3.071, 5.557, 9.739], [4.148, 9.952, 6.331], [8.078, 0.236, 11.729], [3.895, 6.557, 10.753], [2.979, 3.093, 6.401], [3.627, 2.24, 12.397], [3.766, 5.393, 8.223], [9.77, 1.144, 8.588], [4.413, 2.364, 6.632], [5.651, 8.978, 12.094], [8.202, 1.289, 8.992], [3.229, 4.089, 10.495], [1.189, 4.68, 7.982], [5.832, 3.13, 6.324], [1.851, 0.323, 12.075], [2.469, 7.542, 7.363], [9.342, 5.638, 5.435], [1.526, 8.007, 13.802], [3.409, 0.693, 11.854], [9.357, 4.074, 5.882], [6.7, 7.83, 8.348], [0.802, 9.751, 7.362], [1.528, 6.165, 9.797], [0.252, 5.694, 8.843], [4.373, 0.968, 5.784], [9.897, 6.681, 7.843], [2.63, 5.498, 5.9], [8.213, 7.238, 10.749], [3.447, 0.871, 8.785], [7.688, 1.759, 12.204], [0.62, 9.86, 9.99], [5.706, 3.258, 11.266], [0.934, 6.878, 14.782], [7.42, 2.819, 6.604], [1.883, 1.278, 8.602], [4.255, 4.941, 12.753], [0.444, 3.66, 5.794], [4.423, 2.023, 8.22], [1.805, 4.212, 6.526], [0.62, 0.262, 8.601], [7.077, 9.688, 12.504], [3.784, 10.035, 7.924], [9.432, 7.019, 6.303], [6.34, 7.835, 6.77], [4.465, 10.066, 12.459], [9.619, 5.132, 9.858], [6.778, 7.387, 9.867], [2.844, 7.234, 13.14], [8.34, 2.939, 5.196], [7.462, 1.465, 7.537], [5.344, 7.535, 12.825], [3.817, 0.645, 10.312], [4.211, 3.638, 11.727], [8.215, 5.579, 10.535], [4.066, 6.557, 12.388], [3.541, 6.37, 6.948], [8.438, 3.956, 7.28], [7.833, 0.131, 10.092], [2.795, 9.296, 5.626], [7.296, 3.033, 11.264], [5.598, 9.187, 6.206], [9.642, 0.006, 12.081], [0.24, 7.899, 5.759], [0.589, 9.856, 11.623], [7.771, 3.045, 22.786], [3.866, 1.296, 21.161], [2.443, 6.425, 20.735], [8.962, 6.622, 18.843], [7.77, 10.046, 22.787], [3.932, 1.291, 23.283], [0.399, 5.067, 17.342], [1.267, 6.54, 24.378], [7.814, 1.293, 24.743], [10.299, 6.542, 22.984], [10.298, 3.042, 22.986], [7.669, 2.809, 20.402], [2.562, 4.791, 24.754], [1.267, 3.04, 24.379], [8.934, 8.291, 21.08], [3.289, 8.313, 21.228], [5.872, 1.513, 17.498], [7.814, 4.792, 24.741], [6.521, 3.04, 24.373], [0.407, 3.134, 19.374], [9.184, 4.791, 23.271], [2.12, 3.292, 20.697], [4.295, 4.894, 18.8], [7.617, 9.852, 20.76], [0.121, 1.291, 24.799], [0.938, 4.916, 21.246], [8.961, 1.252, 21.165], [5.375, 1.29, 24.804], [3.341, 2.769, 18.957], [0.904, 1.058, 17.836], [1.267, 10.04, 24.379], [0.12, 4.792, 24.8], [2.521, 6.544, 22.797], [5.918, 3.496, 19.583], [5.022, 8.21, 18.373], [0.822, 9.702, 19.894], [4.868, 1.508, 19.267], [10.297, 10.04, 22.988], [6.548, 9.247, 17.442], [3.558, 4.767, 16.991], [5.045, 10.04, 22.991], [6.521, 6.539, 24.372], [2.562, 1.294, 24.756], [5.374, 8.289, 24.804], [10.439, 5.152, 19.342], [9.184, 1.291, 23.271], [8.489, 2.15, 18.691], [2.519, 3.045, 22.796], [7.772, 6.544, 22.786], [10.063, 8.37, 18.996], [0.304, 8.519, 17.197], [2.562, 8.293, 24.753], [3.934, 8.29, 23.282], [0.913, 7.01, 19.55], [7.582, 0.463, 17.549], [5.374, 4.79, 24.804], [7.813, 8.292, 24.741], [8.655, 4.601, 20.634], [2.634, 10.159, 20.667], [10.385, 1.144, 19.521], [0.12, 8.289, 24.801], [5.045, 3.04, 22.991], [1.343, 2.182, 15.457], [6.521, 10.039, 24.373], [9.185, 8.29, 23.271], [8.79, 10.065, 19.026], [1.363, 1.388, 20.888], [6.303, 8.498, 20.231], [5.046, 6.54, 22.99], [3.932, 4.79, 23.283], [2.519, 10.047, 22.797], [3.752, 4.786, 21.133], [0.472, 0.271, 15.911], [1.912, 6.863, 16.915], [3.786, 8.042, 16.863], [7.397, 6.541, 20.342], [6.525, 0.994, 20.311], [7.138, 4.142, 16.616], [4.016, 10.102, 19.083], [8.41, 7.867, 15.34], [2.193, 4.875, 19.214], [0.736, 4.111, 13.453], [8.741, 0.398, 16.006], [1.708, 9.389, 14.591], [3.641, 6.833, 19.164], [5.958, 6.236, 18.592], [4.206, 0.095, 15.523], [1.725, 3.248, 17.311]]}, "structure_after_r2SCAN": {"cell_angstrom": [10.5, 10.5, 30.0], "elements": "O O O O O O Si O Si Si Si O O O O O Si Si Si O O O O O O Si Si Si O O O Si O O O O Si O O O O Si O O O O Si Si O O Si Si O O Si O O O O O Si Si Si Si O O O Si O O O Si O O Hf O O Hf O Hf O O O Hf O Hf O O O O Hf O Hf Hf Hf Hf O O O O O O Hf O O O Hf O Hf O O O O Hf O O Hf Hf O O O Hf O O Hf O Hf O O O Hf Hf O O O Hf Hf O O O O Hf O O Gd Gd O Gd O Cs O Cs O Cs O O O O Cs Gd", "tags": "1011100110110100010100100110001000010111100100001000111100111110010101012111221222212211122121112112112221111211222212122112211221112212211122211111111111111111", "positions_angstrom": [[7.803, 2.661, 9.781], [5.072, 6.774, 6.493], [6.703, 5.664, 9.764], [7.99, 4.399, 11.694], [0.608, 8.146, 12.019], [7.881, 7.636, 6.156], [1.552, 8.604, 6.499], [5.77, 8.423, 10.554], [3.068, 5.528, 9.747], [4.148, 9.952, 6.331], [8.077, 0.154, 11.718], [3.868, 6.52, 10.766], [2.979, 3.093, 6.401], [3.521, 2.18, 12.362], [3.766, 5.393, 8.223], [9.77, 1.144, 8.588], [4.413, 2.364, 6.632], [5.616, 8.913, 12.096], [8.202, 1.289, 8.992], [3.233, 4.038, 10.453], [1.189, 4.68, 7.982], [5.832, 3.13, 6.324], [1.849, 0.127, 12.05], [2.469, 7.542, 7.363], [9.342, 5.638, 5.435], [1.165, 7.673, 13.565], [3.371, 0.615, 11.839], [9.357, 4.074, 5.882], [6.7, 7.83, 8.348], [0.802, 9.751, 7.362], [1.528, 6.148, 9.785], [0.252, 5.694, 8.843], [4.373, 0.968, 5.784], [9.897, 6.681, 7.843], [2.63, 5.498, 5.9], [8.172, 7.182, 10.744], [3.447, 0.871, 8.785], [7.716, 1.696, 12.18], [0.596, 9.842, 9.942], [5.676, 3.191, 11.37], [0.542, 6.432, 14.346], [7.42, 2.819, 6.604], [1.883, 1.278, 8.602], [4.162, 4.89, 12.746], [0.444, 3.66, 5.794], [4.423, 2.023, 8.22], [1.805, 4.212, 6.526], [0.62, 0.262, 8.601], [7.06, 9.603, 12.44], [3.784, 10.035, 7.924], [9.432, 7.019, 6.303], [6.34, 7.835, 6.77], [4.461, 10.027, 12.427], [9.602, 5.105, 9.826], [6.746, 7.339, 9.862], [2.714, 7.182, 13.124], [8.34, 2.939, 5.196], [7.462, 1.465, 7.537], [5.255, 7.482, 12.828], [3.813, 0.624, 10.3], [4.151, 3.579, 11.742], [8.192, 5.527, 10.514], [3.958, 6.514, 12.418], [3.541, 6.37, 6.948], [8.438, 3.956, 7.28], [7.84, 0.109, 10.067], [2.795, 9.296, 5.626], [7.264, 2.976, 11.282], [5.598, 9.187, 6.206], [9.632, -0.124, 12.069], [0.24, 7.899, 5.759], [0.562, 9.694, 11.575], [6.942, 2.573, 22.394], [3.038, 0.837, 20.785], [1.614, 5.962, 20.363], [8.123, 6.162, 18.499], [6.941, 9.574, 22.394], [3.103, 0.819, 22.891], [-0.525, 4.566, 17.02], [0.438, 6.068, 23.986], [6.986, 0.821, 24.351], [9.47, 6.07, 22.592], [9.469, 2.57, 22.594], [6.843, 2.332, 20.087], [1.733, 4.319, 24.362], [0.438, 2.568, 23.987], [8.099, 7.832, 20.699], [2.479, 7.839, 20.824], [5.077, 1.084, 17.197], [6.985, 4.32, 24.349], [5.692, 2.567, 23.981], [-0.411, 2.661, 19.048], [8.355, 4.319, 22.879], [1.298, 2.82, 20.334], [3.468, 4.425, 18.449], [6.802, 9.391, 20.392], [-0.708, 0.818, 24.407], [0.144, 4.444, 20.881], [8.142, 0.769, 20.792], [4.546, 0.818, 24.412], [2.546, 2.341, 18.602], [0.052, 0.611, 17.478], [0.438, 9.567, 23.987], [-0.709, 4.32, 24.408], [1.692, 6.072, 22.405], [5.116, 3.04, 19.258], [4.21, 7.779, 18.061], [0.014, 9.238, 19.514], [4.058, 1.069, 18.947], [9.468, 9.568, 22.596], [5.734, 8.802, 17.152], [2.719, 4.35, 16.63], [4.216, 9.568, 22.599], [5.692, 6.067, 23.98], [1.733, 0.822, 24.363], [4.545, 7.817, 24.412], [9.599, 4.678, 19.015], [8.356, 0.819, 22.879], [7.67, 1.679, 18.371], [1.69, 2.573, 22.404], [6.943, 6.072, 22.394], [9.244, 7.902, 18.654], [-0.527, 8.02, 16.853], [1.733, 7.821, 24.361], [3.105, 7.818, 22.889], [0.063, 6.537, 19.222], [6.759, 0.016, 17.216], [4.545, 4.318, 24.412], [6.984, 7.82, 24.348], [7.856, 4.108, 20.281], [1.812, 9.693, 20.299], [9.565, 0.675, 19.182], [-0.709, 7.817, 24.409], [4.216, 2.568, 22.599], [0.499, 1.744, 15.066], [5.692, 9.567, 23.981], [8.356, 7.818, 22.878], [7.977, 9.597, 18.659], [0.556, 0.911, 20.514], [5.47, 8.057, 19.884], [4.217, 6.067, 22.597], [3.103, 4.318, 22.89], [1.69, 9.574, 22.405], [2.934, 4.341, 20.722], [-0.392, -0.172, 15.554], [1.269, 6.374, 16.731], [3.062, 7.633, 16.484], [6.542, 6.058, 20.021], [5.705, 0.533, 19.969], [6.622, 3.723, 16.455], [3.204, 9.666, 18.724], [7.73, 7.217, 15.238], [1.348, 4.43, 18.827], [0.545, 3.71, 13.137], [7.861, -0.028, 15.644], [1.023, 9.067, 14.33], [2.745, 6.385, 18.709], [5.09, 5.783, 18.257], [3.386, -0.263, 15.367], [0.853, 2.784, 16.972]]}, "run_times": ["melt and quench of 2 cells with the learned potential PET-MAD, 64 runs (160 atoms): 2,176 to 5,678 s each on 4 vCPUs (AMD EPYC, Intel Xeon).", "r²SCAN relaxation in VASP, 126 runs (160 atoms): 1,190 to 7,216 s each on 16 vCPUs (AMD EPYC, Intel Xeon).", "HSE06 single point in VASP, 4 runs (160 atoms): 1,273 to 1,780 s each on 16 vCPUs (AMD EPYC, Intel Xeon)."]}